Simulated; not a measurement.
{"formula": "CaLaCuTe2Se", "space_group": "Cmcm", "property": "electric field gradients and quadrupole couplings", "method": {"name": "r²SCAN+rVV10", "program": "dft", "known_error": "In our tests on 74 crystals, 83 quadrupole couplings of various elements lay typically 10% from the measured ones, and within 25% four times in five, though small ones can be far off."}, "notes": ["The gradients are for atoms at rest. Vzz is the tensor's principal value of largest size. A coupling is the size of eQVzz/h, for the isotope's tabulated quadrupole moment Q (Stone, IAEA, INDC(NDS)-0833, 2021).", "Spin–orbit coupling is left out, which can move the gradients at and beside Te. In our tests it moved some heavy elements' by next to nothing, and Bi's in Bi₂Se₃ by over half.", "The remaining notes are on the crystal's structure and ground state.", "r²SCAN+rVV10 puts Cu's and Ag's filled d levels too high, so such a compound's gap is typically 0.6 to 1.1 eV too narrow, and can close."], "caution": "Some of these results are doubtful; see the notes after them.", "values": {"sites": {"Ca": {"Vzz_1e21_V_per_m2": -1.37, "asymmetry": 0.73, "isotope": "43Ca", "quadrupole_coupling_size_MHz": 1.36, "highest_NQR_line_MHz": 0.274}, "La": {"Vzz_1e21_V_per_m2": -2.61, "asymmetry": 0.1, "isotope": "139La", "quadrupole_coupling_size_MHz": 13.0, "highest_NQR_line_MHz": 2.78}, "Cu": {"Vzz_1e21_V_per_m2": -0.73, "asymmetry": 0.44, "Vzz_axis": "along c", "isotope": "63Cu", "quadrupole_coupling_size_MHz": 3.9, "highest_NQR_line_MHz": 2.01}, "Te": {"Vzz_1e21_V_per_m2": 15.9, "asymmetry": 0.37}, "Se": {"Vzz_1e21_V_per_m2": 12.7, "asymmetry": 0.81}}}, "structure": {"cell": {"a": 4.265, "b": 13.949, "c": 11.228}, "sites": [["Ca", "4c", 0, 0.2677, 0.25], ["La", "4a", 0, 0, 0], ["Cu", "4c", 0, 0.5245, 0.25], ["Te", "8f", 0, 0.3461, 0.5806], ["Se", "4c", 0, 0.9223, 0.25]], "relaxed_in": "r²SCAN+rVV10", "starting_structure": "a calculated one from the Open Quantum Materials Database"}, "ground_state": {"method": "r²SCAN+rVV10", "program": "dft", "energy_above_hull_meV_per_atom": 106, "magnetic_order": "none"}, "notes_on_the_results": {"notes": ["By Löwdin's projections, Cu's d orbitals hold 9.81 electrons, and dxy + dx²−y² − (dxz + dyz)/2 − dz² is +0.02, with z along the axis of Vzz. These counts move charge from anions to cations, so they compare only between sites with like neighbours, and to about 0.03 electron. A positive imbalance makes Vzz more positive, but uneven p orbitals, which aren't counted, often outweigh it.", "Where the asymmetry is near 1, Vzz's sign and axis say little."]}, "run_times": {"this_property": ["r²SCAN+rVV10 single point with electric field gradients (12 atoms, 108 k-points): 34 s on 4 vCPUs (AMD EPYC).", "r²SCAN+rVV10 single point (12 atoms, 108 k-points): 50 s on 4 vCPUs (AMD EPYC).", "Together these used 5.6 vCPU-minutes."]}}